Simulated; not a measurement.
{"formula": "Cs2RbLaBr6", "space_group": "P2_1/c", "property": "refractive index and optical absorption", "method": {"name": "r²SCAN+rVV10 by independent particles, moved to HSE06's gap, without excitons, local fields, phonons or spin–orbit coupling", "program": "dft", "known_error": "In our tests on 54 crystals with direct gaps over 1.2 eV, it missed the refractive index measured below the gap by 3% on average, while Abbe numbers were about a quarter too high, and absorption near the edge was often only half the measured."}, "notes": ["r²SCAN+rVV10 misplaces the f levels of La, so the transitions from or to them are unreliable.", "The onsets rest on HSE06's gap, which is too narrow in such halides, and leave out excitons, which lower a real edge and so take back part of that error. In our tests on five, that gap lay from 1.5 eV under the measured edge of absorption to 0.3 above it.", "Coordinates of k are in the reciprocal axes of the conventional cell.", "The remaining notes are on the crystal's structure and ground state.", "The gap of a halide in r²SCAN+rVV10 is typically 25 to 35% too narrow, by our tests."], "caution": "Some of these results are doubtful; see the notes after them.", "structure": {"cell": {"a": 7.977, "b": 8.901, "c": 14.187, "beta": 122.86}, "sites": [["Cs", "4e", 0.2159, 0.0843, 0.7514], ["Rb", "2a", 0, 0, 0], ["La", "2d", 0.5, 0, 0.5], ["Br", "4e", 0.148, 0.1708, 0.4544], ["Br", "4e", 0.2816, 0.7137, 0.4456], ["Br", "4e", 0.3686, 0.0321, 0.2643]], "relaxed_in": "r²SCAN+rVV10", "starting_structure": "a calculated one from the Alexandria database"}, "values": {"refractive_index_at_long_wavelengths": 1.67, "electronic_permittivity": 2.78, "refractive_index_at_589_nm": 1.69, "refractive_index_at_589_nm_by_polarisation": {"at 20° from a": 1.69, "at 53° from c": 1.69, "along b": 1.7}, "birefringence_at_long_wavelengths": 0.009, "birefringence_at_589_nm": 0.01, "abbe_number": 37, "onset_of_direct_absorption_at_1_per_μm_eV": 5.95, "onset_above_band_gap_eV": 0.09, "onset_of_direct_absorption_at_10_per_μm_eV": 6.01, "direct_absorption_at_589_nm_per_μm": 0, "efficiency_of_an_ideal_solar_cell_0.5_μm_thick_by_direct_absorption_percent": 0.0}, "ground_state": {"method": "r²SCAN+rVV10", "program": "dft", "energy_above_hull_meV_per_atom": 38, "magnetic_order": "none"}, "notes_on_the_results": {"notes": ["Every transition is moved up by 1.21 eV, which makes the least direct gap 5.91 eV, as in HSE06. The band gap in HSE06 is 5.86 eV, and without phonons nothing is absorbed between the two.", "The transition across r²SCAN+rVV10's least direct gap, at the zone-boundary point k = (0, 0.5, 0.5), is forbidden or nearly so: its Kane energy 2|p|²/m is under 0.01 eV. The first transition at that point whose mean Kane energy is 1 eV or more lies 0.83 eV higher. But absorption is strong just above that gap, so the transition across the least direct gap doesn't describe the edge.", "The polarisations' onsets lie close together: their spread, from where one reaches 1 per μm to where all do, is 0.01 eV.", "Up to 13 eV, the mean ε₂, smoothed by 0.1 eV, has peaks of 1.1 at 6.1 eV, 4.8 at 6.9 eV and 4.8 at 8.9 eV.", "Spin–orbit coupling, which is left out, narrows the least direct gap by 0.18 eV, and may move the onsets by as much."]}, "run_times": {"this_property": ["HSE06 single point with band energies (20 atoms, 8 k-points, bands at 6 k-points): 27 s on 32 vCPUs (Intel Xeon).", "r²SCAN+rVV10 single point with independent-particle optics (20 atoms, 24 k-points, 12-point k-mesh for the optics, 244 bands, k·p interpolation between the k-points): 56 s on 16 vCPUs (Intel Xeon).", "r²SCAN+rVV10 single point with independent-particle optics (20 atoms, 24 k-points, 1 k-point for the optics, 97 empty bands): 32 s on 16 vCPUs (Intel Xeon).", "Together these used 38 vCPU-minutes."]}}